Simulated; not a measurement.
{"formula": "Nb4ZnSnC2", "space_group": "P-6m2", "property": "Mössbauer parameters", "of": {"nucleus": "119Sn"}, "method": {"name": "r²SCAN", "program": "dft", "known_error": "In our tests its isomer shifts missed 27 measured ones by 0.12 mm/s on average, and its splittings were typically a quarter off, and too large for tin(II)."}, "notes": ["The parameters are for atoms at rest. Velocities are for the γ ray of 23.87 keV. The splitting has the sign of eQVzz, for the excited level's tabulated quadrupole moment Q of −132 mb (Stone, IAEA, INDC(NDS)-0833, 2021).", "The isomer shift is against CaSnO₃ or SnO₂, from the density at the nucleus by a straight line that is fitted to the measured shifts of 27 sites. How well it ranks similar crystals hasn't been tested.", "Spin–orbit coupling is left out, which can move the gradients at and beside Sn. In our tests it moved some heavy elements' by next to nothing, and Bi's in Bi₂Se₃ by over half."], "values": {"sites": {"Sn": {"isomer_shift_mm_per_s": 1.93, "quadrupole_splitting_mm_per_s": 2.14, "Vzz_1e21_V_per_m2": -25.9, "asymmetry": 0, "Vzz_axis": "along c"}}}, "structure": {"cell": {"a": 3.196, "c": 13.741}, "sites": [["Nb", "2g", 0, 0, 0.3302], ["Nb", "2h", "1/3", "2/3", 0.159], ["Zn", "1a", 0, 0, 0], ["Sn", "1d", "1/3", "2/3", 0.5], ["C", "2i", "2/3", "1/3", 0.2424]], "relaxed_in": "r²SCAN", "starting_structure": "a calculated one from the Open Quantum Materials Database"}, "ground_state": {"method": "r²SCAN", "program": "dft", "energy_above_hull_meV_per_atom": 57, "magnetic_order": "none"}, "notes_on_the_results": {"notes": ["By Löwdin's projections, Sn's valence shell holds 1.35 s and 2.78 p electrons, of which the p orbital along the axis of Vzz holds 1.15 electrons, and the two across it 0.82 each on average. These counts move charge from anions to cations, so they compare only between sites with like neighbours, and to about 0.03 electron. In our tests such counts followed large changes of a gradient, but not always those of about 10%. In a few test crystals an s electron was worth about +3.6 mm/s of shift, and a p electron −0.4."]}, "run_times": {"this_property": ["r²SCAN single point with electric field gradients (8 atoms, 4,056 k-points): 21 s on 16 vCPUs (AMD EPYC).", "r²SCAN single point with electric field gradients (8 atoms, 2,000 k-points): 32 s on 4 vCPUs (AMD EPYC).", "r²SCAN single point (8 atoms, 1,024 k-points): 31 s on 4 vCPUs (AMD EPYC).", "Together these used 9.8 vCPU-minutes."]}}